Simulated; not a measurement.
{"title": "First ligand exchange, on amorphous InGaZnO₄ with 6.9 OH per nm²: AlCl₃ monomer binds at O–H and loses Cl as HCl", "sort": "first ligand exchange", "process": "Steps of this sort occur in a precursor's half-cycle of atomic layer deposition. These molecules and this surface are one of many combinations that were calculated for comparison, and need not be a working process.", "equation": "O–H* + AlCl₃ → O–AlCl₂* + HCl", "notation": "A star marks what is bound to the surface. AlCl₃ arrives as a monomer. Such compounds can form dimers or chains, and the energies leave out what it takes to part those.", "surface": "amorphous InGaZnO₄ with 6.9 OH per nm²", "molecules": ["AlCl₃, aluminium trichloride", "HCl, hydrogen chloride"], "series": [{"series": "on several surfaces: AlCl₃ monomer binds at X–H and loses Cl as HCl", "what_changes": "the surface", "here": "amorphous InGaZnO₄ with 6.9 OH per nm²"}, {"series": "on amorphous InGaZnO₄ with 6.9 OH per nm²: MCl₃ binds at O–H and loses Cl as HCl", "what_changes": "the central atom M", "here": "Al (monomer)"}, {"series": "on amorphous InGaZnO₄ with 6.9 OH per nm²: AlL₃ binds at O–H and loses L as HL", "what_changes": "the ligand L", "here": "Cl (monomer)"}, {"series": "on amorphous InGaZnO₄ with 6.9 OH per nm²: AlCl₃ monomer loses one Cl after another, the first as it arrives from the gas", "what_changes": "the number of ligands already lost", "here": 0}], "method": {"slab": "The slab was cut from a glass that the learned potential PET-MAD-S 1.6 quenched from the melt, and that r²SCAN+rVV10 relaxed to zero stress. Its lower part is held, and carries three split water molecules. That potential placed the water, and annealed the slab, and r²SCAN+rVV10 then chose among several forms. This is one patch of 1.2 nm² of one glass, whose sites differ from each other and from other patches'. For this record DFT relaxed all but the 49 held atoms of the slab's 105 (Ga₁₂In₁₂Zn₁₂H₁₄O₅₅), in a periodic cell of 10.83 by 10.76 Å at 88° (1.16 nm²) that is 27.5 Å high. Any DFT that went into making the slab beforehand, as for its lattice constants, was done in our DFT code, another plane-wave PAW code.", "dft": "Plane-wave PAW DFT in VASP 6.6.1, with a cutoff of 500 eV, the Γ point alone, Gaussian smearing of 0.01 eV and a dipole correction. Each gas is one molecule in a box, at the same cutoff. The PAW datasets are VASP's Al, Cl_h, Ga_d, H_GW, In_d, O_GW_new and Zn_GW, whose projectors are applied in real space on slabs. Structures were converged on r²SCAN+rVV10's own forces, to 0.03 eV/Å unless a doubt says otherwise, by our optimiser, in which a learned potential only chooses the next point. Each energy is then a single point from a fresh start, with its total moment held at a whole number. Where a closed shell on a slab had orbitals that polarise easily, or a narrow gap, a start with opposed moments was tried too, and a triplet if that won, if the gap was narrow or, in r²SCAN+rVV10, if one atom had filled and empty levels close together. A molecule with a small gap was tried at other total moments. Other methods began from r²SCAN+rVV10's moments, and on a slab kept an open shell's total. The lowest state is given, and that search can miss a lower one. The values in HSE06-D3(BJ), rev-vdW-DF2 and RPBE are such single points on r²SCAN+rVV10's structures, and not those methods' own minima or saddles. RPBE has no dispersion term, so can put a state that dispersion binds, as it does a large adsorbed molecule, far too high. Short launches in RPBE start each run, seed its spins, and print the charges of r²SCAN+rVV10's orbitals, which they then hold still. Their energies and forces, of which VASP can warn, aren't used.", "search": "Paths were searched with the potential PET-MAD (PET-MAD-S 1.6, learned from r²SCAN without spin), with D3(BJ) added. From 32 choices of reacting atoms it relaxed 200 poses with the bonds half made, tried to climb from 33 of them to saddles, and drove the bonds from 20 other starts, and found 6 paths, repeats included. The choices were of these sorts: at an OH bonded to one Ga, with that group's own hydrogen; at an OH bonded to two Zn, with that group's own hydrogen; at an OH bonded to one Ga and one In, with that group's own hydrogen; at an OH bonded to one Ga, with the proton of a neighbour, an OH bonded to one Ga; at an OH bonded to two Zn, with the proton of a neighbour, an OH bonded to one In and one Zn; at an OH bonded to one Ga, with the proton of a neighbour, an OH bonded to two Zn; at an OH bonded to one Ga and one In, with the proton of a neighbour, an OH bonded to one Ga and one In; at an OH bonded to one Ga and one In, with that group's own hydrogen, from a start that also touches an OH bonded to two Zn; and 3 more. A second learned potential made 179 further searches for saddles and relaxed 200 poses of the adsorbed gas. The path that is given began as the second potential's proposal. 4 of the lowest paths were then tried in DFT. Each saddle has a negative curvature in DFT, and was followed down on both sides. A lower path, or another reaction altogether, may exist. Any barrier between the gas and the path's start wasn't searched for in DFT.", "zero_point_terms": "They are harmonic, from the vibrations of 8 atoms at and around the reacting bonds, with all the others held. Each is for r²SCAN+rVV10's own states, and needn't suit a method whose value is between others. DFT's are from central differences of 0.03 Å, which soften the turning of an X–H, so that a free H₂'s or HF's reads up to about 200i cm⁻¹. "}, "known_errors": ["This sort of step missed our check against measurements. Against 4 measured apparent activation energies, of silanes with silica's OH and of water with Al–CH₃, with zero-point terms added, r²SCAN+rVV10 was off by 0.27 eV on average (31% of their mean size), and too low in 2. On the same structures the error was 0.26 eV (30%) in HSE06-D3(BJ), 0.28 eV (33%) in rev-vdW-DF2, 0.48 eV (56%) in RPBE. Of 5 differences over 0.3 eV between those cases, r²SCAN+rVV10 had the right sign in 3, and was off by 0.45 eV (55%) on average. One reference was measured in supercritical CO₂, and one is our slope through two measured rates. No barrier of a metal precursor, or on a nitride, was checked. As a rough test of energies, one molecule's ligand exchanges in r²SCAN+rVV10 released this share of a whole cycle's measured heat, which includes the film's condensation: 72% for Al₂O₃. These checks, and any counts of repeated searches, are from calculations in our DFT code, another code. On our DFT code's structures for 81 cases, VASP's barriers and energies differed from that code's by a mean 0.016 eV in r²SCAN+rVV10 (1.4% of their mean size), by 0.009 eV or less in HSE06-D3(BJ) and RPBE (under 1%), and by 0.031 eV in rev-vdW-DF2 (3%). In the 38 quickest of 64 cases that were repeated whole, r²SCAN+rVV10's values differed by a median 0.013 eV (1%). But three of those searches ended with another path or site, and had values up to fourfold, or 1.5 eV, apart.", "In 97 random steps of this kind, searched with one potential, a second search with twice the tries found a path more than 0.1 eV lower, or one with no barrier, in 16, where barriers averaged 0.9 eV. Three slower ones hadn't ended, and neither search can find a mechanism that wasn't among its routes.", "In our DFT code, a finer k-mesh moved barriers and reaction energies by under 0.01 eV on average (under 1%), and by 0.17 eV at most.", "Energies are electronic ones, extrapolated to no smearing, with no zero-point, thermal or entropy terms and no spin–orbit coupling. They hold for this slab and coverage, and the slab's size wasn't varied for this case."], "doubts": ["Some of these results are doubtful; see the notes after them."], "reacting_bonds": {"site_and_mechanism": "at an OH bonded to two Zn, with that group's own hydrogen", "bonds_to_form": ["H95–Cl108", "Al106–O94"], "bonds_to_break": ["O94–H95"], "bonds_free_to_break_or_stay": ["Al106–Cl108"]}, "outcome": "Two saddles were found on the path. The path's largest rise is from the adsorbed complex to the products apart.", "values": [{"quantity": "barrier", "definition": "The energy of saddle 1 less that of the adsorbed complex. It's the path's largest rise from a minimum to a later saddle. The path itself starts 0.69 eV above the latter, and no barrier between those two was calculated.", "eV": {"r²SCAN+rVV10": 1.0, "HSE06-D3(BJ)": 0.82, "rev-vdW-DF2": 0.76, "RPBE": 0.08}, "agreement": "The slab's 3 methods with dispersion span 0.24 eV, or 24% of r²SCAN+rVV10's value.", "zero_point_term_to_add_eV": {"r²SCAN+rVV10": 0.0}}, {"quantity": "saddle's energy from the gas", "definition": "The energy of saddle 1 less that of the reactants apart. It's negative where the saddle lies below the gas's level.", "eV": {"r²SCAN+rVV10": -2.02, "HSE06-D3(BJ)": -2.07, "rev-vdW-DF2": -1.82, "RPBE": -1.08}, "agreement": "The slab's 3 methods with dispersion agree on the sign, and span 0.25 eV, or 12% of r²SCAN+rVV10's value. RPBE, without dispersion, has the same sign as r²SCAN+rVV10.", "zero_point_term_to_add_eV": {"r²SCAN+rVV10": 0.05}}, {"quantity": "reverse barrier, out of an earlier well", "definition": "The energy of saddle 1 less that of intermediate 2. It's the largest such rise on the way back from the path's end. Intermediate 2 comes before the step's own change is complete, and from the path's end back to it the largest rise is only 0.01 eV in r²SCAN+rVV10.", "eV": {"r²SCAN+rVV10": 0.85, "HSE06-D3(BJ)": 0.77, "rev-vdW-DF2": 0.7, "RPBE": 0.34}, "agreement": "The slab's 3 methods with dispersion span 0.15 eV, or 18% of r²SCAN+rVV10's value.", "zero_point_term_to_add_eV": {"r²SCAN+rVV10": 0.0}}, {"quantity": "largest rise", "definition": "Each method's own largest rise from one state to a later one, between the reactants and the products, among the states that it calculated. In r²SCAN+rVV10 it's from the adsorbed complex to the products apart.", "eV": {"r²SCAN+rVV10": 1.2, "HSE06-D3(BJ)": 0.97, "rev-vdW-DF2": 0.85, "RPBE": 0.08}, "agreement": "The slab's 3 methods with dispersion span 0.35 eV, or 29% of r²SCAN+rVV10's value.", "zero_point_term_to_add_eV": {"r²SCAN+rVV10": -0.14}}, {"quantity": "adsorption energy", "definition": "The energy of the adsorbed complex less that of the reactants apart. It's negative where the gas binds. The value includes a change of the surface's own, in which O42–Zn48 and O69–Ga81 parted. Places near the reacting sites were searched, and DFT also began from the lowest pose of a separate search over the whole face.", "eV": {"r²SCAN+rVV10": -3.02, "HSE06-D3(BJ)": -2.89, "rev-vdW-DF2": -2.57, "RPBE": -1.16}, "agreement": "The slab's 3 methods with dispersion agree on the sign, and span 0.45 eV, or 15% of r²SCAN+rVV10's value. RPBE, without dispersion, has the same sign as r²SCAN+rVV10.", "zero_point_term_to_add_eV": {"r²SCAN+rVV10": 0.05}}, {"quantity": "reaction energy", "definition": "The energy of the products apart less that of the reactants apart. It's negative where the step releases energy. The surface after was relaxed from this path's end, and may not be in its lowest form.", "eV": {"r²SCAN+rVV10": -1.82, "HSE06-D3(BJ)": -1.92, "rev-vdW-DF2": -1.72, "RPBE": -1.41}, "agreement": "The slab's 3 methods with dispersion agree on the sign, and span 0.20 eV, or 11% of r²SCAN+rVV10's value. RPBE, without dispersion, has the same sign as r²SCAN+rVV10.", "zero_point_term_to_add_eV": {"r²SCAN+rVV10": -0.09}}, {"quantity": "reaction energy before anything leaves", "definition": "The energy of the path's end less that of the reactants apart.", "eV": {"r²SCAN+rVV10": -2.22, "HSE06-D3(BJ)": -2.29, "rev-vdW-DF2": -2.05, "RPBE": -1.4}, "agreement": "The slab's 3 methods with dispersion agree on the sign, and span 0.24 eV, or 11% of r²SCAN+rVV10's value. RPBE, without dispersion, has the same sign as r²SCAN+rVV10.", "zero_point_term_to_add_eV": {"r²SCAN+rVV10": -0.05}}, {"quantity": "desorption energy of what leaves", "definition": "The energy of the products apart less that of the path's end. It includes the surface's relaxation afterwards, and no barrier to it was searched for.", "eV": {"r²SCAN+rVV10": 0.4, "HSE06-D3(BJ)": 0.37, "rev-vdW-DF2": 0.33, "RPBE": -0.01}, "agreement": "The slab's 3 methods with dispersion agree on the sign, and span 0.07 eV, or 18% of r²SCAN+rVV10's value.", "zero_point_term_to_add_eV": {"r²SCAN+rVV10": -0.04}}], "rate_constants": {"about": "log₁₀ of rates in s⁻¹ over one saddle at one site, by harmonic transition-state theory. Each takes its method's energies, and r²SCAN+rVV10's quantum vibrations of the atoms that the zero-point terms cover, with those under 50 cm⁻¹ raised to that. The spread is that of the methods with dispersion. It isn't the whole error, since tunnelling, other paths, anharmonic motion and the other atoms' entropy are left out. None is given where a barrier is too low for the theory, or from a molecule that the method binds by under 3kT. They haven't been checked against measurements, and aren't rates of growth or etching.", "tables": [{"of": "From the adsorbed complex over saddle 1. The molecule can desorb instead, so this doesn't rank gases by how readily they react. The products lie above this saddle, so the whole step can be far slower.", "rates": [{"celsius": 100, "log10_per_second": {"r²SCAN+rVV10": -0.6, "HSE06-D3(BJ)": 1.8, "rev-vdW-DF2": 2.7, "RPBE": 11.8}, "spread_in_decades": 3.3}, {"celsius": 200, "log10_per_second": {"r²SCAN+rVV10": 2.3, "HSE06-D3(BJ)": 4.2, "rev-vdW-DF2": 4.9, "RPBE": 12.1}, "spread_in_decades": 2.6}, {"celsius": 300, "log10_per_second": {"r²SCAN+rVV10": 4.1, "HSE06-D3(BJ)": 5.7, "rev-vdW-DF2": 6.3, "RPBE": null}, "spread_in_decades": 2.2}, {"celsius": 400, "log10_per_second": {"r²SCAN+rVV10": 5.5, "HSE06-D3(BJ)": 6.8, "rev-vdW-DF2": 7.3, "RPBE": null}, "spread_in_decades": 1.8}]}, {"of": "Backwards from intermediate 2 over saddle 1.", "rates": [{"celsius": 100, "log10_per_second": {"r²SCAN+rVV10": 0.9, "HSE06-D3(BJ)": 1.9, "rev-vdW-DF2": 2.9, "RPBE": null}, "spread_in_decades": 2.0}, {"celsius": 200, "log10_per_second": {"r²SCAN+rVV10": 3.4, "HSE06-D3(BJ)": 4.1, "rev-vdW-DF2": 4.9, "RPBE": null}, "spread_in_decades": 1.5}, {"celsius": 300, "log10_per_second": {"r²SCAN+rVV10": 5.0, "HSE06-D3(BJ)": 5.6, "rev-vdW-DF2": 6.2, "RPBE": null}, "spread_in_decades": 1.2}, {"celsius": 400, "log10_per_second": {"r²SCAN+rVV10": 6.1, "HSE06-D3(BJ)": 6.6, "rev-vdW-DF2": 7.1, "RPBE": null}, "spread_in_decades": 1.0}]}]}, "notes": ["Where two minima follow each other on the path, the saddle between them wasn't located. They can differ in conformation or in bonding.", "A separate search over sites and conformers found no product of this equation alone that lies more than 0.05 eV below this path's.", "HSE06-D3(BJ)'s exact exchange is on VASP's coarser grid (PRECFOCK = Fast). "], "states": {"about": "All of these are r²SCAN+rVV10's, unless a key names another method. An atom's number is its place in the cell, and a bonded neighbour is any atom within about 1.3 times the sum of the covalent radii, which at a saddle can be a mere contact. Energies count from the surface before the step, with any arriving gas far away. An imaginary wavenumber is from DFT's curvature along a direction that the optimiser's model gave, so its size is roughly a lower limit. Stiff vibrations are the harmonic ones above 1300 cm⁻¹, of the atoms around the reacting bonds alone. A slab's gap and edges are those of the whole thin slab at its k-points, surface states and underside included, so they aren't the material's own. Where a molecule has no bound empty level, its LUMO is a state of its box. The dipole is the whole cell's, and is positive where its positive end is on top. Bader's charges are from VASP's smooth valence density, in basins that critic2 found, and in tests lay up to 0.23 e from those of our DFT code (about 6% of Si's, and 10% of H's). ", "in_order": [{"state": "the surface before the step", "is": "a minimum", "lengths_Å": {"O94–H95": 0.96}, "stiff_vibrations_per_cm": [3812], "bonded_neighbours_Å": {"O94": "H95 0.96, Zn62 1.96, Zn73 2.00", "H95": "O94 0.96"}, "bader_charges_e": {"O94": -1.27, "H95": 0.61}, "gap_eV": {"r²SCAN+rVV10": 1.87, "HSE06-D3(BJ)": 3.01}, "band_edges_from_the_vacuum_eV": {"r²SCAN+rVV10": {"highest_filled": -5.86, "lowest_empty": -3.99}, "HSE06-D3(BJ)": {"highest_filled": -6.69, "lowest_empty": -3.68}}, "dipole_e_Å": -0.34}, {"state": "the arriving gas", "is": "a molecule of AlCl₃", "lengths_Å": {"Al106–Cl108": 2.06}, "bonded_neighbours_Å": {"Al106": "Cl109 2.06, Cl108 2.06, Cl107 2.06", "Cl108": "Al106 2.06"}, "bader_charges_e": {"Al106": 2.36, "Cl108": -0.79}, "homo_lumo_gap_eV": {"r²SCAN+rVV10": 6.52, "HSE06-D3(BJ)": 7.16}}, {"state": "the adsorbed complex", "is": "a minimum off the path, the lowest that was found with the gas whole, which may lie at another site", "energy_eV": -3.02, "lengths_Å": {"Al106–Cl108": 2.14, "Al106–O69": 1.74, "Cl109–Ga81": 2.56}, "stiff_vibrations_per_cm": [3676], "bonded_neighbours_Å": {"O69": "Al106 1.74, Zn73 1.90, Ga84 1.93", "Ga81": "O67 1.85, O79 1.86, O66 1.87, O42 2.11, Cl109 2.56", "Al106": "O69 1.74, Cl107 2.14, Cl108 2.14, Cl109 2.21", "Cl108": "Al106 2.14", "Cl109": "Al106 2.21, Ga81 2.56"}, "bader_charges_e": {"O69": -1.42, "Ga81": 1.89, "Al106": 2.41, "Cl108": -0.79, "Cl109": -0.76, "sum over the atoms from the gas": 0.05}, "gap_eV": {"r²SCAN+rVV10": 1.86, "HSE06-D3(BJ)": 2.99}, "dipole_e_Å": -0.91, "other_bonds_since_the_reactants": "O42–Ga81, Ga65–O66, O69–Al106 and Ga81–Cl109 formed, and O42–Zn48 and O69–Ga81 parted"}, {"state": "the path's start", "is": "a minimum", "energy_eV": -2.33, "lengths_Å": {"H95–Cl108": 2.99, "Al106–O94": 1.81, "O94–H95": 1.01, "Al106–Cl108": 2.1}}, {"state": "saddle 1", "is": "a saddle", "energy_eV": -2.02, "lengths_Å": {"H95–Cl108": 2.37, "Al106–O94": 1.85, "O94–H95": 0.98, "Al106–Cl108": 2.17}, "angles_deg": {"O94–H95–Cl108": 111, "Al106–Cl108–H95": 58, "H95–O94–Al106": 99, "Cl108–Al106–O94": 91}, "stiff_vibrations_per_cm": [3585], "bonded_neighbours_Å": {"O94": "H95 0.98, Al106 1.85, Zn62 2.04, Zn73 2.16", "H95": "O94 0.98", "Al106": "O94 1.85, Cl109 2.14, Cl107 2.15, Cl108 2.17", "Cl108": "Al106 2.17"}, "bader_charges_e": {"O94": -1.4, "H95": 0.64, "Al106": 2.42, "Cl108": -0.81}, "gap_eV": {"r²SCAN+rVV10": 1.82, "HSE06-D3(BJ)": 2.96}, "dipole_e_Å": -1.37}, {"state": "intermediate 1", "is": "a minimum", "energy_eV": -2.18, "lengths_Å": {"H95–Cl108": 2.27, "Al106–O94": 1.88, "O94–H95": 0.98, "Al106–Cl108": 2.21}, "other_bonds_since_the_reactants": "In63–Cl107 and O100–Al106 formed"}, {"state": "intermediate 2", "is": "a minimum", "energy_eV": -2.87, "lengths_Å": {"H95–Cl108": 2.08, "Al106–O94": 1.77, "O94–H95": 0.98, "Al106–Cl108": 4.38}, "stiff_vibrations_per_cm": [3396], "bonded_neighbours_Å": {"O94": "H95 0.98, Al106 1.77, Zn62 1.98", "H95": "O94 0.98", "Al106": "O94 1.77, O100 1.79, Cl109 2.10, Cl107 2.14", "Cl108": "Ga83 2.50"}, "bader_charges_e": {"O94": -1.44, "H95": 0.65, "Al106": 2.44, "Cl108": -0.7}, "gap_eV": {"r²SCAN+rVV10": 2.15, "HSE06-D3(BJ)": 3.29}, "dipole_e_Å": -0.98, "other_bonds_since_the_reactants": "Ga58–O67, Ga83–Cl108 and O100–Al106 formed, and Zn73–O94 and Zn75–O100 parted"}, {"state": "saddle 2", "is": "a saddle", "energy_eV": -2.21, "lengths_Å": {"H95–Cl108": 1.29, "Al106–O94": 1.73, "O94–H95": 2.41, "Al106–Cl108": 4.14}, "angles_deg": {"O94–H95–Cl108": 127, "Al106–Cl108–H95": 20, "H95–O94–Al106": 90, "Cl108–Al106–O94": 52}, "imaginary_wavenumber_per_cm": 234, "stiff_vibrations_per_cm": [2802], "bonded_neighbours_Å": {"O94": "Al106 1.73, Zn62 1.92, Zn73 1.93", "H95": "Cl108 1.29", "Al106": "O94 1.73, O100 1.81, Cl109 2.12, Cl107 2.15", "Cl108": "H95 1.29"}, "bader_charges_e": {"O94": -1.43, "H95": 0.35, "Al106": 2.44, "Cl108": -0.36}, "gap_eV": {"r²SCAN+rVV10": 2.19, "HSE06-D3(BJ)": 3.31}, "dipole_e_Å": -1.1, "other_bonds_since_the_reactants": "O100–Al106 formed, and Zn75–O100 parted"}, {"state": "the path's end", "is": "a minimum", "energy_eV": -2.22, "lengths_Å": {"H95–Cl108": 1.3, "Al106–O94": 1.72, "O94–H95": 2.79, "Al106–Cl108": 4.05}, "stiff_vibrations_per_cm": [2699], "bonded_neighbours_Å": {"O94": "Al106 1.72, Zn62 1.92, Zn73 1.92", "H95": "Cl108 1.30", "Al106": "O94 1.72, O100 1.81, Cl109 2.14, Cl107 2.15", "Cl108": "H95 1.30"}, "bader_charges_e": {"O94": -1.43, "H95": 0.36, "Al106": 2.44, "Cl108": -0.38}, "gap_eV": {"r²SCAN+rVV10": 2.19, "HSE06-D3(BJ)": 3.32}, "dipole_e_Å": -1.07, "other_bonds_since_the_reactants": "O100–Al106 formed, and Zn75–O100 parted"}, {"state": "the surface after the step", "is": "a minimum", "lengths_Å": {"Al106–O94": 1.72}, "bonded_neighbours_Å": {"O94": "Al106 1.72, Zn73 1.91, Zn62 1.92", "Al106": "O94 1.72, O100 1.82, Cl109 2.12, Cl107 2.15"}, "bader_charges_e": {"O94": -1.42, "Al106": 2.44}, "gap_eV": {"r²SCAN+rVV10": 2.18, "HSE06-D3(BJ)": 3.3}, "band_edges_from_the_vacuum_eV": {"r²SCAN+rVV10": {"highest_filled": -7.44, "lowest_empty": -5.26}, "HSE06-D3(BJ)": {"highest_filled": -8.29, "lowest_empty": -4.99}}, "dipole_e_Å": -1.19, "other_bonds_since_the_reactants": "O100–Al106 formed, and Zn75–O100 parted"}, {"state": "the leaving gas", "is": "a molecule of HCl", "lengths_Å": {"H95–Cl108": 1.28}, "stiff_vibrations_per_cm": [2972], "bonded_neighbours_Å": {"H95": "Cl108 1.28", "Cl108": "H95 1.28"}, "bader_charges_e": {"H95": 0.29, "Cl108": -0.29}, "homo_lumo_gap_eV": {"r²SCAN+rVV10": 7.8, "HSE06-D3(BJ)": 8.31}}]}, "structures": {"about": "Positions in Å of the reacting groups and the atoms that hold them, with the vacuum along +z. The slab is periodic in its plane, so two bonded atoms may be printed a cell apart. The minima and saddles are r²SCAN+rVV10's.", "the path's start": "Zn62 9.56 11.06 15.75; Zn73 10.34 8.29 16.11; O94 9.38 9.85 17.38; H95 8.41 9.61 17.51; O100 12.95 11.44 16.93; Al106 10.21 10.08 18.96; Cl107 10.64 12.17 19.11; Cl108 8.93 9.34 20.45; Cl109 12.01 8.94 18.67", "saddle 1": "Zn62 9.58 11.07 15.67; Zn73 10.34 8.36 16.18; O94 9.90 10.08 17.42; H95 9.08 9.80 17.87; O100 12.41 11.33 16.99; Al106 10.84 10.68 18.90; Cl107 10.81 12.82 19.12; Cl108 9.30 9.94 20.23; Cl109 12.62 9.58 19.34", "saddle 2": "Zn62 9.51 11.10 15.76; Zn73 10.22 8.56 16.48; O94 10.15 10.27 17.38; H95 9.22 9.10 19.27; O100 12.51 11.94 17.69; Al106 10.99 11.32 18.45; Cl107 9.85 13.11 18.81; Cl108 8.07 8.53 19.34; Cl109 11.56 10.24 20.19", "the path's end": "Zn62 9.51 11.10 15.74; Zn73 10.22 8.58 16.51; O94 10.19 10.30 17.34; H95 9.47 9.00 19.70; O100 12.52 11.97 17.73; Al106 10.99 11.34 18.46; Cl107 9.85 13.12 18.84; Cl108 8.30 8.48 19.46; Cl109 11.50 10.21 20.19"}, "notes_on_the_results": {"doubts": ["The path's start lies 0.69 eV above the adsorbed complex. No path up to it was converged, so a higher saddle may lie there. Or a much easier way may start from that complex.", "By the adsorbed complex, O42–Zn48 parted too. The equation doesn't show that, and the energies include it.", "At saddle 1 none of the step's own bonds is clearly forming or breaking: each is either well beyond a bond's length or little changed by the unstable mode, in which Al106 moves most. So it's either a very loose saddle or that of another motion on the way, such as a group's turning. Values that rest on it are this path's, and a better path may lie lower."]}, "run_times": ["search for the step's paths with the learned potential PET-MAD and D3(BJ) (109 atoms): 4,435 s on 16 vCPUs (AMD EPYC).", "first guesses at the step's saddles with the learned potential PET-MAD and D3(BJ) (109 atoms): 452 s on 16 vCPUs (AMD EPYC).", "searches for saddles and their ends with a learned potential, and not DFT, 3 runs (109 atoms): 39 to 460 s each on one shared H100.", "turning groups about their bonds, with no energies: 3 s on 4 vCPUs (AMD EPYC).", "relaxations with a learned potential, and not DFT, 2 runs (107 to 109 atoms): 28 to 37 s each on one shared H100.", "checks of the proposed structures with the learned potential PET-MAD and D3(BJ), 2 runs (109 atoms): 40 to 422 s each on 8 vCPUs (AMD EPYC).", "r²SCAN+rVV10 relaxation in VASP, with the learned potential PET-MAD choosing the steps, 12 runs (105 to 109 atoms): 822 to 3,895 s each on 32 vCPUs (AMD EPYC, Intel Xeon).", "r²SCAN+rVV10 single point in VASP, after a rough start in RPBE, 18 runs (105 to 109 atoms): 586 to 1,279 s each on 32 vCPUs (AMD EPYC, Intel Xeon).", "r²SCAN+rVV10 relaxation of a molecule in VASP, with the learned potential PET-MAD choosing the steps, 2 runs (2 to 4 atoms): 75 to 78 s each on 8 vCPUs (AMD EPYC).", "r²SCAN+rVV10 single point of a molecule in VASP, after a rough start in RPBE, 2 runs (2 to 4 atoms): 102 to 132 s each on 8 vCPUs (AMD EPYC).", "r²SCAN+rVV10 search for saddles and their ends in VASP, with the learned potential PET-MAD choosing the steps, 3 runs (109 atoms): 31,241 to 87,492 s each on 32 vCPUs (AMD EPYC, Intel Xeon).", "search for the lowest product with the learned potential PET-MAD and D3(BJ) (109 atoms): 557 s on 16 vCPUs (AMD EPYC).", "relaxations with the learned potential PET-MAD and D3(BJ) (107 atoms): 154 s on 16 vCPUs (AMD EPYC).", "rev-vdW-DF2 single point of a molecule in VASP, after a rough start in RPBE, 2 runs (2 to 4 atoms): 28 to 30 s each on 8 vCPUs (AMD EPYC).", "RPBE single point of a molecule in VASP, after a rough start in RPBE, 2 runs (2 to 4 atoms): 18 to 21 s each on 8 vCPUs (AMD EPYC).", "HSE06-D3(BJ) single point of a molecule in VASP, after a rough start in RPBE, 2 runs (2 to 4 atoms): 24 to 35 s each on 8 vCPUs (AMD EPYC).", "rev-vdW-DF2 single point in VASP, after a rough start in RPBE, 7 runs (105 to 109 atoms): 480 to 2,364 s each on 16 vCPUs (AMD EPYC, Intel Xeon).", "RPBE single point in VASP, after a rough start in RPBE, 7 runs (105 to 109 atoms): 381 to 840 s each on 16 vCPUs (AMD EPYC, Intel Xeon).", "HSE06-D3(BJ) single point in VASP, after a rough start in RPBE, 7 runs (105 to 109 atoms): 1,085 to 1,684 s each on 32 vCPUs (AMD EPYC, Intel Xeon).", "r²SCAN+rVV10 force constants by finite differences in VASP, 7 runs (105 to 109 atoms): 2,873 to 19,800 s each on 32 vCPUs (AMD EPYC, Intel Xeon).", "r²SCAN+rVV10 force constants by finite differences in VASP, 2 runs (2 to 4 atoms): 187 to 658 s each on 8 vCPUs (AMD EPYC)."]}